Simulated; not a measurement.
{"formula": "Na2Hg2IrO6", "space_group": "C2/m", "property": "band gap", "method": {"name": "HSE06, without phonons or spin–orbit coupling", "program": "dft", "known_error": "In our one test on a magnet of a 4d or 5d metal HSE06's gap was about 2 eV wider than the measured one, and in 44 magnetic insulators of 3d metals it missed by 0.7 eV on average."}, "notes": ["Whether the gap is direct is judged in the zone of the magnetic cell, which is twice as large as the crystal's primitive cell and folds its bands.", "Spin–orbit coupling, which is left out, may change this gap.", "The remaining notes are on the crystal's structure and ground state.", "The magnetic orders were compared without spin–orbit coupling, which is strong on Ir, and can change which is lowest.", "r²SCAN can choose the wrong magnetic order, or give one to a crystal that really has none."], "structure": {"cell": {"a": 5.775, "b": 9.942, "c": 5.861, "beta": 92.13}, "sites": [["Na", "4g", 0, 0.3393, 0], ["Hg", "4h", 0, 0.1539, 0.5], ["Ir", "2a", 0, 0, 0], ["O", "4i", 0.2578, 0, 0.8179], ["O", "8j", 0.1435, 0.1439, 0.1918]], "relaxed_in": "r²SCAN", "starting_structure": "a calculated one from the Alexandria database"}, "values": {"band_gap_eV": 2.04, "gap_type": "indirect", "least_direct_gap_eV": 2.08, "band_gap_with_spin_orbit_eV": null}, "ground_state": {"method": "r²SCAN", "program": "dft", "energy_above_hull_meV_per_atom": 26, "band_gap_eV": 0.84, "band_gap_with_spin_orbit_eV": 0.69, "magnetic_order": "antiferromagnetic"}, "notes_on_the_results": {"notes": ["HSE06 with spin–orbit coupling isn't set up here for magnets. The change that the coupling makes in r²SCAN would leave a gap of 1.89 eV, but what it does to this partly filled shell there needn't hold in HSE06."]}, "run_times": {"this_property": ["HSE06 single point with band energies (22 atoms, 24 k-points, bands at 4 k-points, spin-polarised): 1.7 min on 16 vCPUs (Intel Xeon)."]}}